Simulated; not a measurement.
{"property": "capture of carriers at a defect's level", "host": "wurtzite GaN", "formula": "GaN", "space_group": "P6_3mc", "defect": "Sc on a site of Ga next to a vacancy of Ga", "symbol": "Sc_Ga–v_Ga", "level": "(+1/0)", "series": ["Capture at the levels of Sc_Ga–v_Ga in wurtzite GaN", "Capture at the (+1/0) level of Sc_Ga in wurtzite GaN, alone and with a neighbouring defect", "Capture at the (+1/0) level of v_Ga in wurtzite GaN, alone and with a neighbouring defect"], "method": "Every value is calculated by DFT, and not measured, in our plane-wave PAW DFT code. Each is under its method's name: the screened hybrid HSE06; DD-r²SCAN, which is r²SCAN with a share of 1/ε∞ = 0.184 of unscreened exact exchange; the middle-range hybrid HISS; or plain r²SCAN, whose gap is too narrow. The cell has 156 sites, on r²SCAN's lattice, with one mean-value k-point and smooth cutoffs centred on 480 eV (HSE06 and HISS) and 510 eV (DD-r²SCAN and r²SCAN). Each charge's start came from a search of many sites, shapes and spins in r²SCAN and HSE06, on an earlier build. HSE06 relaxed those starts. To find two states that a downhill path joins, one charge's structure is then given the other charge and relaxed. Each method relaxed both states at those spins, and followed each along the line through the minima, with closed shells kept unpolarised. Lower electronic states were searched for at both minima's structures, and not at the other points. The points take a looser SCF tolerance than the default, which moved a test's energy by under 0.2 meV. Where the carrier leaves its orbital on the defect, the difference of the two curves is extended as a straight line. Levels have Kumagai and Oba's correction (Phys. Rev. B 89, 195205), and count from that method's own band edges. The ions beyond the cell are added, as a second vibration that a point charge displaces, to the relaxation energies, Huang–Rhys factors, light, barriers and cross-sections. Cross-sections follow Alkauskas, Yan and Van de Walle (Phys. Rev. B 90, 075202), on each method's anharmonic curves. All take HSE06's electron–phonon coupling with the bands within 26 meV of the edge, uncorrected for the cell's charge, and a point charge's Sommerfeld factor at HSE06's harmonic mean mass. That analysis is by our own code. There is no spin–orbit coupling, dispersion term, vibrational entropy or narrowing of the gap by vibrations.", "lab_check": {"result": "This kind missed most of the marks that were set before it was compared with measurements. Only its levels passed. The figures are HSE06's, mostly for Si, Ge and GaN, and no gate oxide or silicon nitride was checked.", "levels": "Passed in HSE06 and DD-r²SCAN, and missed in the other two. 55 of 57 were found, and missed by 0.13 eV on average (10% of the gap), and by up to 0.67. DD-r²SCAN's missed by 0.13, HISS's by 0.18 and r²SCAN's by 0.28. Differences within a host missed by 0.14 eV, which is 90% of their mean size, though those over 0.2 eV had the right sign in 93% of pairs. The only three in oxides (Ga₂O₃ and ZnO) were all about 0.4 eV too shallow (34 to 71% of their depth). HSE06's gaps of GaN and AlN are 8% too narrow, and the other hybrids' 5 to 16% too wide. Oxides' gaps may be further off.", "relaxation_energies": "Missed. 20 were too large by 0.17 eV on average (53% of the measured mean), as an offset and not a factor, and the other hybrids' were larger still. In GaN about 0.07 eV of that comes from how the measured ones are defined. Changes within a host were good to 28%, and those over 0.1 eV had the right sign in 96% of pairs. Ten phonon energies were 37% too low, largely as they leave out the ions beyond the cell.", "light": "Missed. All 16 energies were too low, by 0.45 eV on average (17%; DD-r²SCAN's missed by 12% and HISS's by 11%) and by up to 1.3 in ZnO, though changes over 0.2 eV within a host all had the right sign. Ten widths in GaN were within 11% on average, but their order was unreliable.", "cross_sections": "Missed badly. 30 of 44 got a value. The 16 that release under three times their relaxation energy were off by a median factor of 10, and by up to 10⁵. The other 14 were off by a median factor of about 6,000, and by up to 10¹⁰ or more, nearly all too low, as were all 7 at attractive centres.", "barriers": "Missed. The cross-sections' own had a value for only 11, which missed by 0.02 eV on average, or as much as their size. Of the 16 classical barriers on the curves, 8 were under 0.1 eV, and the rest were 0.12 to 2.3 eV. So a high barrier or a small cross-section here doesn't show that the real capture is slow."}, "known_error": "A random sample, of 69 levels of 25 defects, was repeated in HSE06 in a cell about twice as large, at one k-point. In gaps over 2 eV the levels moved by 0.3% of the gap on average, the relaxation energies by 1.5% of their mean and the barriers by 5% of theirs. In narrower gaps those were 1.3%, 7% and 27%, the last mostly in a few cases. Cross-sections typically moved under twofold, but at worst by over 10⁵ (in Ge). By the later, fuller set of those repeats, about one in nine distances between the minima, and one in seven Huang–Rhys factors, moved by 10% or more. Searching 26 crossings in all coordinates changed their barriers by about 20% of their mean, and lowered 5 by over 0.1 eV. In a small cell, VASP's HSE06 repeated 172 sums of the two relaxation energies to 0.3% of their mean in the wider gaps, and to 0.5% in the narrower. In one more it ended in another electronic state, and was 55% higher. A barrier that rests on an extended curve is rough. Searching 61 defects again, with three times the random moves, found a lower state at 7 of their 183 stable charges (4%).", "definitions": "Q is the mass-weighted distance along the straight line from the higher charge's minimum (x = 0) to the lower's (x = 1). A charge's relaxation energy is its energy at the other's structure above its own minimum. Its phonon energy is from the cell's curvature along Q about that minimum, and its Huang–Rhys factor counts the phonons in its relaxation. A barrier on the curves is the least classical energy at which the two states meet, with the carrier at its band's edge. Tunnelling or a crossing off the line can make a real activation energy far lower, and a repulsive centre's field adds to it. Marcus's is (released − λ)²/4λ, for the mean relaxation energy λ, where the two are within twofold. A capture is inverted if it releases more than the final charge's relaxation energy. Light's energies are vertical ones, between the level and that band's edge. They're given where they lie in the gap and both charges keep the carrier on the defect, and don't show that it glows. A width is at half height, for a Gaussian. It takes one vibration along the line for all those in the cell, and so is narrower than they would give wherever soft and stiff ones both take part. A cross-section is for direct capture by many phonons alone, into one final structure, and is the coefficient over √(3kT/m), with the density-of-states mass. It leaves out capture through excited or hydrogen-like states, other vibrations, Auger capture and light, so a real one can be far larger. The carrier is taken to be in its band, though many oxides trap holes by themselves. A host's atom between the sites, with an empty site beside it, has sometimes just swung aside by about 1 Å, with its bonds whole. A small v is a vacancy.", "notes_with_values_in_HSE06_unless_they_name_another_method": ["Some of these results are doubtful; see the notes after them."], "band_gap_eV": {"HSE06": 3.21, "DD-r²SCAN": 3.69, "HISS": 4.06, "r²SCAN": 2.36}, "level_above_valence_band_eV": {"HSE06": 0.56, "DD-r²SCAN": 0.87, "HISS": 1.09, "r²SCAN": -0.07}, "distance_between_the_minima_u½Å": {"HSE06": 1.6, "DD-r²SCAN": 1.66, "HISS": 1.74, "r²SCAN": 1.23}, "longest_move_of_an_atom_Å": {"HSE06": 0.15, "DD-r²SCAN": 0.15, "HISS": 0.14, "r²SCAN": 0.1}, "part_of_each_relaxation_energy_from_ions_beyond_the_cell_eV": 0.14, "states": [{"charge": 1, "net_spin_μB": 2, "structure_in_HSE06": "One Sc lies on a 4-fold site of Ga, with 4 N at 2.04 to 2.07 Å. A 4-fold site of Ga is empty, 3.15 Å from the Sc.", "relaxation_energy_eV": {"HSE06": 0.48, "DD-r²SCAN": 0.54, "HISS": 0.66, "r²SCAN": 0.31}, "phonon_energy_meV": {"HSE06": 33, "DD-r²SCAN": 35, "HISS": 38, "r²SCAN": 31}, "Huang_Rhys_factor": {"HSE06": 12.0, "DD-r²SCAN": 13.0, "HISS": 15.0, "r²SCAN": 6.9}}, {"charge": 0, "net_spin_μB": 3, "structure_in_HSE06": "One Sc lies on a 4-fold site of Ga, with 4 N at 1.99 to 2.10 Å. A 4-fold site of Ga is empty, 3.07 Å from the Sc.", "relaxation_energy_eV": {"r²SCAN": 0.31}, "phonon_energy_meV": {"HSE06": 31, "DD-r²SCAN": 34, "HISS": 39, "r²SCAN": 30}, "Huang_Rhys_factor": {"HSE06": 9.6, "DD-r²SCAN": 11.0, "HISS": 14.0, "r²SCAN": 7.0}}], "electron_capture": {"reaction": "Sc_Ga–v_Ga(+1) + e⁻ → Sc_Ga–v_Ga(0)", "centre": "attractive", "energy_released_eV": {"HSE06": 2.65, "DD-r²SCAN": 2.82, "HISS": 2.96, "r²SCAN": 2.43}, "barrier_rests_on_an_extended_curve_in": "HSE06, DD-r²SCAN and HISS", "barrier_on_the_curves_eV": {"HSE06": "1.7 to over 2.5, by whether the extension is straight or follows the carrier's eigenvalue, whose 1.7 is usually the nearer", "DD-r²SCAN": "1.8 to over 2.5, by whether the extension is straight or follows the carrier's eigenvalue, whose 1.8 is usually the nearer", "HISS": "1.7 to 2.2, by whether the extension is straight or follows the carrier's eigenvalue, whose 1.7 is usually the nearer", "r²SCAN": "over 2.5"}, "Marcus's_barrier_eV": {"HSE06": "over 2.5", "DD-r²SCAN": "over 2.5", "HISS": 2.12, "r²SCAN": "over 2.5"}, "emitted_light_eV": {"HSE06": 2.26, "DD-r²SCAN": 2.37, "HISS": 2.35, "r²SCAN": 2.12}, "its_width_at_0_K_eV": {"r²SCAN": 0.31}, "absorbed_light_that_frees_the_carrier_eV": {"HSE06": 3.13, "DD-r²SCAN": 3.36, "HISS": 3.63}, "doubts_on_the_cross_section": "The coupling was taken at a minimum beyond the stretch over which the curves follow one orbital, so it may be another orbital's. An attractive centre often captures much faster through its hydrogen-like states.", "direct_multiphonon_cross_section_at_300_K_cm²": {"r²SCAN": "under 1e-24"}, "in_HSE06": {"coupling_eV_per_u½Å": 0.0073, "coupling_taken_at": "Sc_Ga–v_Ga(+1)", "Sommerfeld_factor_at_300_K": 7.4}}, "hole_capture": {"reaction": "Sc_Ga–v_Ga(0) + h⁺ → Sc_Ga–v_Ga(+1)", "centre": "neutral", "energy_released_eV": {"HSE06": 0.56, "DD-r²SCAN": 0.87, "HISS": 1.09, "r²SCAN": -0.07}, "barrier_on_the_curves_eV": {"HSE06": 0.0, "DD-r²SCAN": 0.05, "HISS": 0.07}, "Marcus's_barrier_eV": {"HSE06": 0.01, "DD-r²SCAN": 0.07, "HISS": 0.08, "r²SCAN": 0.11}, "emitted_light_eV": {"HSE06": 0.08, "DD-r²SCAN": 0.33, "HISS": 0.43}, "absorbed_light_that_frees_the_carrier_eV": {"HSE06": 0.95, "DD-r²SCAN": 1.32, "HISS": 1.71, "r²SCAN": 0.24}, "doubts_on_the_cross_section": "The coupling along the line is very weak, as it is where symmetry forbids it, so other vibrations, or a band just past the edge, may carry the capture. The coupling was taken at a minimum beyond the stretch over which the curves follow one orbital, so it may be another orbital's.", "direct_multiphonon_cross_section_at_300_K_cm²": {"HSE06": 4.1e-17, "DD-r²SCAN": 1.5e-17, "HISS": 8.8e-18, "r²SCAN": 1.1e-19}, "its_range_among_the_hybrids_in_decades": 0.7, "in_HSE06": {"coupling_eV_per_u½Å": 0.0021, "coupling_taken_at": "Sc_Ga–v_Ga(+1)", "Sommerfeld_factor_at_300_K": 1.0, "coefficient_at_300_K_cm³_per_s": 4.1e-10, "cross_section_cm²": {"150 K": 6e-17, "450 K": 3.1e-17}, "its_activation_energy_near_300_K_eV": -0.02}}, "agreement_between_methods": {"the_level_lies": {"in the gap's lower half": "HSE06, DD-r²SCAN and HISS", "outside the gap": "r²SCAN"}, "the_electron's_capture_is": {"inverted": "HSE06, DD-r²SCAN, HISS and r²SCAN"}, "the_hole's_capture_is": {"inverted": "HSE06, DD-r²SCAN and HISS", "not inverted": "r²SCAN"}, "range_of_λ_among_the_hybrids_as_percent_of_its_mean": 39}, "atoms_in_HSE06": {"orbital_that_takes_the_carrier": "By Löwdin's projections at x = 0.5 and one k-point, which can make like atoms differ, it has 76% on N4 (mostly p), and 2% on the half of the atoms that is furthest from the defect.", "bonds_and_near_distances_that_change_most_Å_from_+1_to_0": ["N4–N7 3.602 → 3.457", "N4–N5 3.474 → 3.354", "N4–N6 3.476 → 3.357", "N4–Sc1 2.072 → 1.987", "N4–Ga2 1.922 → 1.880", "N4–Ga1 1.922 → 1.880", "N3–Sc1 2.064 → 2.105", "Ga2–N9 1.950 → 1.981", "Ga1–N8 1.950 → 1.981"], "shortest_distances_between_a_vacancy's_neighbours_Å": ["N–N 3.47 → 3.35 (3.18 in the perfect crystal)", "N–N 3.48 → 3.36 (3.18 in the perfect crystal)", "N–N 3.60 → 3.46 (3.18 in the perfect crystal)", "N–N 3.62 → 3.59 (3.18 in the perfect crystal)", "N–N 3.63 → 3.61 (3.18 in the perfect crystal)", "N–N 3.64 → 3.62 (3.18 in the perfect crystal)"], "columns": "atom | place at x = 0, in Å from the defect's middle | move to x = 1, in Å | moments at x = 0 and 1, in μB | Bader charges likewise", "nearest_atoms": ["Sc1 | 0.81 -0.47 1.26 | -0.06 0.04 -0.04 | -0.03 0.01 | 1.96 1.94", "N1 | 0.78 -2.42 0.66 | 0.00 0.00 0.00 | 0.00 0.00 | -1.74 -1.74", "N2 | 2.48 0.53 0.66 | 0.00 0.01 0.00 | 0.00 0.00 | -1.74 -1.74", "N3 | 0.78 -0.45 3.33 | 0.00 0.00 0.00 | -0.01 0.00 | -1.73 -1.74", "N4 | -0.95 0.55 0.86 | 0.03 -0.02 -0.15 | -0.73 0.22 | -1.26 -1.60", "N5 | -0.81 2.56 -1.97 | 0.00 -0.01 0.00 | 0.77 0.72 | -1.21 -1.24", "N6 | -2.62 -0.57 -1.97 | 0.01 0.01 0.00 | 0.77 0.72 | -1.21 -1.24", "N7 | 1.01 -0.58 -1.94 | -0.01 0.00 0.00 | 0.76 0.73 | -1.22 -1.25", "Ga1 | -0.84 2.40 1.34 | 0.00 -0.09 -0.04 | -0.02 0.01 | 1.69 1.68", "Ga2 | -2.51 -0.47 1.34 | 0.08 0.04 -0.04 | -0.02 0.01 | 1.69 1.68", "N8 | -0.81 2.32 3.29 | 0.00 0.01 0.00 | -0.04 0.01 | -1.67 -1.69", "N9 | -2.42 -0.46 3.29 | -0.01 0.00 0.00 | -0.04 0.01 | -1.67 -1.69"]}, "curves_in_HSE06": {"columns": "x | Q in u½Å | the cell's energy in eV above its own minimum, of Sc_Ga–v_Ga(+1) | of Sc_Ga–v_Ga(0). Brackets mark a point that the curve leaves out, as one charge's electrons are changing their state there or before it, and a dash one that wasn't obtained.", "points": ["-2.81 | -4.50 | 2.589 | (3.562)", "-2.05 | -3.28 | 1.393 | (2.219)", "-1.33 | -2.14 | 0.597 | (1.270)", "-0.65 | -1.03 | 0.141 | (0.633)", "0.00 | 0.00 | 0.000 | (0.252)", "0.25 | 0.40 | 0.021 | 0.149", "0.50 | 0.80 | 0.084 | 0.069", "0.75 | 1.20 | 0.188 | 0.018", "1.00 | 1.60 | 0.332 | 0.000", "1.70 | 2.73 | 0.930 | 0.160", "2.35 | 3.76 | (1.389) | 0.613", "3.01 | 4.82 | – | 1.405", "3.71 | 5.94 | – | 2.601"]}, "host_crystal": {"primitive_cell_Å": ["3.1839 0.0000 0.0000", "-1.5920 2.7574 0.0000", "0.0000 0.0000 5.1846"], "supercell_matrix": [[3, -1, 1], [-2, -3, 2], [1, -2, -2]], "nearest_image_Å": 12.6, "means_over_directions_in_r²SCAN": {"optical_permittivity": 5.43, "static_permittivity": 9.95, "mean_longitudinal_optical_phonon_meV": 91}, "masses_of_one_band_and_valley_in_HSE06": {"electron": {"density_of_states": 0.2, "harmonic_mean": 0.2}, "hole": {"density_of_states": 1.4, "harmonic_mean": 0.51}}}, "notes_on_the_results": {"notes_with_values_in_HSE06_unless_they_name_another_method": ["Sc_Ga–v_Ga(+1) has opposed moments, and may be a broken-symmetry stand-in for its true spin state.", "In the search for starts Sc_Ga–v_Ga(0) had another spin within 0.1 eV, so its spin is undecided.", "In the search for starts this pair at +1 lay above its separated parts at every Fermi level, so there it isn't bound, and would last only while they can't move.", "One carrier changes the net spin by only 1 μB, so no single capture joins the two charges' lowest states.", "In HSE06, DD-r²SCAN and HISS Sc_Ga–v_Ga(0) changes its electronic state on the way to the conduction band, probably as its remaining hole hops to the carrier's atom. Its curve is extended from before that change.", "In r²SCAN the level lies outside the gap, so one of the two charges would give up its carrier to a band."]}, "run_times": ["HSE06 relaxation and search for lower electronic states in our DFT code, 3 runs (155 atoms): 20 to 35 s each on one H200.", "HSE06 in our DFT code: both charges' relaxations, the points of both curves, and the searches for lower electronic states (155 atoms): 223 s on one H200.", "HSE06 relaxation of the perfect supercell, and band edges in the primitive cell, in our DFT code (156 atoms): 19 s on one H200.", "HSE06 electron–phonon couplings with the band edges in our DFT code (155 atoms): 138 s on one H200.", "DD-r²SCAN in our DFT code: both charges' relaxations, the points of both curves, and the searches for lower electronic states (155 atoms): 300 s on one H200.", "DD-r²SCAN relaxation of the perfect supercell, and band edges in the primitive cell, in our DFT code (156 atoms): 17 s on one H200.", "HISS in our DFT code: both charges' relaxations, the points of both curves, and the searches for lower electronic states (155 atoms): 296 s on one H200.", "HISS relaxation of the perfect supercell, and band edges in the primitive cell, in our DFT code (156 atoms): 28 s on one H200.", "r²SCAN in our DFT code: both charges' relaxations, the points of both curves, and the searches for lower electronic states (155 atoms): 953 s on 32 vCPUs (AMD EPYC).", "r²SCAN relaxation of the perfect supercell, and band edges in the primitive cell, in our DFT code (156 atoms): 12 s on one H200."]}